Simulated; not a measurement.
{"formula": "Gd2Ni12P7", "space_group": "P-6", "property": "orbital make-up of the electronic states", "method": {"name": "r²SCAN, with Löwdin's projections of the states", "program": "our DFT code", "known_error": "In our tests on 61 crystals, our DFT code and VASP agreed within 0.05 eV on a centre and 1 point on a share nine times in ten, but another choice of orbitals often changes a share by 10 to 60% of itself, and typically moves a centre by 0.1 eV, or by 0.3 for an early metal's d and 0.7 for a metal's p."}, "notes": ["Our DFT code projects the states on free atoms' orbitals, made orthogonal by Löwdin's method, and our own script averages over energy, so counts and shares are approximate.", "A shell's centre is the mean energy of the middle 80% of its filled states, over all its element's atoms, and its marks are the means around their 10% and 90% points. Its count includes its share of the bonds, so a formally empty shell has one too.", "r²SCAN puts Gd's filled 4f states about 3 eV too high, and its empty ones too low.", "Energies are from the Fermi level, and states are counted down to −12 eV, or −17 for Gd 5d and P 3p. A shell may have gaps between its marks, so its centre is a mean and needn't be a level. Weight in a distant band can pull a mark far out, and the centre too.", "Densities of states are of both spins, and are converged to about 5%, except beside narrow peaks and in dips. Those at the Fermi level are averaged over about 0.1 eV, so beside a steep edge they take in its tail.", "The rest of the states lies in shells that aren't named, such as most elements' outer s, or in no orbital, as between the atoms. Most metals' empty p shells aren't projected on, so their neighbours' counts and shares take in part of that weight.", "The d shell of Gd is wide enough to take in part of the neighbours' states, so its weight in the filled states and at the Fermi level can be too high.", "These states are calculated without spin–orbit coupling, which would split Gd 4f.", "The remaining notes are on the crystal's structure and ground state.", "r²SCAN can choose the wrong magnetic order in a metal."], "structure": {"cell": {"a": 8.992, "c": 3.686}, "sites": [["Gd", "1a", 0, 0, 0], ["Gd", "1d", "1/3", "2/3", 0.5], ["Ni", "3j", 0.099, 0.394, 0], ["Ni", "3j", 0.3935, 0.2108, 0], ["Ni", "3k", 0.0469, 0.7626, 0.5], ["Ni", "3k", 0.5476, 0.1211, 0.5], ["P", "1e", "2/3", "1/3", 0], ["P", "3j", 0.0727, 0.6298, 0], ["P", "3k", 0.2647, 0.0381, 0.5]], "relaxed_in": "r²SCAN", "starting_structure": "a calculated one from the Open Quantum Materials Database"}, "values": {"filled_shells": {"Gd 5d": {"electrons_per_atom": 2.6, "centre_eV": -3.67, "lower_mark_eV": null, "upper_mark_eV": -0.5}, "Gd 4f": {"electrons_per_atom": 7.1, "centre_eV": -4.9, "lower_mark_eV": -5.2, "upper_mark_eV": -4.7}, "Ni 3d": {"electrons_per_atom": 8.8, "centre_eV": -2.43, "lower_mark_eV": -4.6, "upper_mark_eV": -0.9}, "P 3p": {"electrons_per_atom": 3.8, "centre_eV": -5.33, "lower_mark_eV": -7.3, "upper_mark_eV": -1.9}}, "states_at_the_fermi_level_per_eV_per_atom": 0.47, "mean_states_per_eV_per_atom_in_ranges_from_the_fermi_level": {"−1.5 to 0 eV": 0.78, "−0.3 to 0 eV": 0.69, "0 to 0.3 eV": 0.37, "0 to 1.5 eV": 0.42}, "shares_at_the_fermi_level_percent": {"Ni 3d": 66, "P 3p": 19, "Gd 5d": 8, "Gd 4f": 1, "the rest": 6}, "states_at_the_fermi_level_per_eV_per_atom_of_its_element": {"Gd 5d": 0.4, "Gd 4f": 0.027, "Ni 3d": 0.54, "P 3p": 0.27}}, "ground_state": {"method": "r²SCAN", "program": "our DFT code", "energy_above_hull_meV_per_atom": 0, "magnetic_order": "ferrimagnetic", "kind_of_order_is_decided_in_this_method": false}, "notes_on_the_results": {"notes": ["Part of Gd 5d lies far down, among the s bands, which pull its lower mark down to −10.3 eV, so that isn't given as a value.", "Within 1.5 eV of the Fermi level the density of states, per eV and atom and averaged over about 0.1 eV, is highest (1.32) at −0.90 eV. It stays above half of that from −1.23 to −0.63 eV. Within 1.5 eV of the Fermi level it is lowest (0.35) at the upper end of that range.", "The remaining notes are on the crystal's structure and ground state.", "Its opposed Gd moments are equal, as in an antiferromagnet, and it counts as ferrimagnetic only because no symmetry relates their sites."]}, "run_times": {"this_property": ["Our DFT code, r²SCAN single point with density of states (21 atoms, 250 k-points, 1,458-point k-mesh for the density of states, spin-polarised): 4.7 min on 16 vCPUs (AMD EPYC)."]}}